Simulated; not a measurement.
{"formula": "Ag5Se2F", "space_group": "Cm", "property": "plasma frequency and Fermi velocity", "method": {"name": "r²SCAN", "program": "The DFT code and BoltzTraP2 26.3.1", "known_error": "In our tests on 28 metals, its plasma frequencies missed the measured ones by 13% in the median and were mostly too high, most of all in the magnets Fe and FeSn, at 1.7 and 2.6 times the measured."}, "notes": ["BoltzTraP2 interpolated the bands from 1092 irreducible k-points. The sums over the Fermi surface are at 300 K, without spin–orbit coupling. The plasma frequency is Drude's, unscreened. All electrons are taken to have one mean free path λ, which isn't calculated. Correlations that make electrons heavier are left out.", "The remaining notes are on the crystal's structure and ground state.", "r²SCAN puts Cu's and Ag's filled d levels too high, so such a compound's gap is typically 0.6 to 1.1 eV too narrow, and can close."], "caution": "Some of these results are doubtful; see the notes after them.", "structure": {"cell": {"a": 8.985, "b": 8.974, "c": 3.971, "beta": 109.67}, "sites": [["Ag", "2a", 0, 0, 0], ["Ag", "2a", 0.3171, 0, 0.508], ["Ag", "2a", 0.6579, 0, 0.7696], ["Ag", "4b", 0.4721, 0.1903, 0.1534], ["Se", "4b", 0.1677, 0.2108, 0.7852], ["F", "2a", 0.8425, 0, 0.3631]], "relaxed_in": "r²SCAN", "starting_structure": "a calculated one from the Alexandria database"}, "values": {"plasma_frequency_eV": 1.3, "rms_fermi_velocity_1e5_m_per_s": 2.6, "resistivity_times_mean_free_path_1e-16_ohm_m2": 86.0, "lowest_plasma_frequency_eV": 0.95, "highest_plasma_frequency_eV": 1.62, "resistivity_times_mean_free_path_along_best_axis_1e-16_ohm_m2": 50.0, "resistivity_times_mean_free_path_along_worst_axis_1e-16_ohm_m2": 191}, "ground_state": {"method": "r²SCAN", "program": "dft", "energy_above_hull_meV_per_atom": 56, "magnetic_order": "none"}, "notes_on_the_results": {"notes": ["The plasma frequency is 1.62 eV at 5° from c, 1.23 along b and 0.95 at 5° from the normal to the bc plane, with a root mean square of 1.30. On their own k-mesh, these sums have 0.18 states per eV and atom at the Fermi level.", "The resistivity times λ is 50.0 × 10⁻¹⁶ Ω m² at 6° from c, 104 along b and 191 at 6° from the normal to the bc plane, with a harmonic mean of 86.0.", "In this method it has few carriers, whose number rests on a slight overlap of the bands, so these figures are only rough."]}, "run_times": {"this_property": ["r²SCAN single point with band energies, 5 runs (8 atoms, 288 k-points): from 13 s (bands at 151 k-points) to 46 s (bands at 1,092 k-points) on 16 vCPUs (AMD EPYC), summing to 2.1 min.", "BoltzTraP2, band interpolation and Boltzmann transport, 3 runs (8 atoms, 3 bands): from 5 s (151 irreducible k-points) to 9 s (1,092 irreducible k-points) on 4 vCPUs (AMD EPYC), summing to 19 s.", "Together these used 36 vCPU-minutes."]}}